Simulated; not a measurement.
{"series": "adsorption of a growth species, as the face changes (reaction: GaH(g) → GaH*; crystal: AlN; cover: H)", "what_changes": "the face", "about": "These values are gathered from the members' own records, and the series may have further members that aren't given here. A pair of members is compared in the methods that have both. The methods disagree on it if two put it in opposite orders, each by more than any stated margin, and it's otherwise too close to tell if one is within that margin. Signs are counted likewise. A percentage is null where the mean size is within the margin. Agreement between methods doesn't show that they're right.", "quantities": [{"quantity": "the adsorption energy, in eV", "methods_and_checks": ["Plane-wave PAW DFT on slabs in the DFT code, with no zero-point terms. A learned potential proposed the structures, r²SCAN+rVV10 converged them, and any other method is a single point on those. This sort of step hasn't been checked against measurements. Where 17 of our saddles' energies from the gas were set against experiments, mostly for small molecules on silicon and metals, r²SCAN+rVV10 was off by 0.38 eV on average (70% of their mean size), and too low in 16. On the same structures the error was 0.30 eV (55%) in rev-vdW-DF2, 0.28 eV (51%) in RPBE. RPBE has no dispersion term, so can put a state that dispersion binds, as it does a large adsorbed molecule, far too high. The methods' agreement is therefore also counted without it."], "members": [{"member": "(0001), with one top atom in four uncovered", "r²SCAN+rVV10": -2.95, "HSE06-D3(BJ)": -2.97, "rev-vdW-DF2": -2.52, "RPBE": -2.1, "ωB97M-V": -2.61}, {"member": "(0001)-2×2 with N adatoms", "note": "Its own record lists a doubt. It opens a bond of the surface's as it binds.", "r²SCAN+rVV10": -2.05, "HSE06-D3(BJ)": -2.13, "rev-vdW-DF2": -1.67, "RPBE": -1.26, "ωB97M-V": -1.86}], "agreement": {"margin": 0.03, "all methods but RPBE": {"on_each_member's_sign": {"agree": 2, "disagree": 0}, "on_each_pair's_order": {"agree": 1, "disagree": 0}}, "all methods": {"on_each_member's_sign": {"agree": 2, "disagree": 0}, "on_each_pair's_order": {"agree": 1, "disagree": 0}}, "HSE06-D3(BJ) against r²SCAN+rVV10": {"on_each_member's_sign": {"agree": 2, "disagree": 0}, "on_each_pair's_order": {"agree": 1, "disagree": 0}, "mean_difference": -0.05, "mean_absolute_difference_as_percent_of_the_mean_size": 2.0, "mean_absolute_difference_in_changes_between_members_as_percent_of_their_mean_size": 6.7}, "rev-vdW-DF2 against r²SCAN+rVV10": {"on_each_member's_sign": {"agree": 2, "disagree": 0}, "on_each_pair's_order": {"agree": 1, "disagree": 0}, "mean_difference": 0.405, "mean_absolute_difference_as_percent_of_the_mean_size": 16.2, "mean_absolute_difference_in_changes_between_members_as_percent_of_their_mean_size": 5.6}, "ωB97M-V against r²SCAN+rVV10": {"on_each_member's_sign": {"agree": 2, "disagree": 0}, "on_each_pair's_order": {"agree": 1, "disagree": 0}, "mean_difference": 0.265, "mean_absolute_difference_as_percent_of_the_mean_size": 10.6, "mean_absolute_difference_in_changes_between_members_as_percent_of_their_mean_size": 16.7}, "RPBE against r²SCAN+rVV10": {"on_each_member's_sign": {"agree": 2, "disagree": 0}, "on_each_pair's_order": {"agree": 1, "disagree": 0}, "mean_difference": 0.82, "mean_absolute_difference_as_percent_of_the_mean_size": 32.8, "mean_absolute_difference_in_changes_between_members_as_percent_of_their_mean_size": 6.7}}}]}